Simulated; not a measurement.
{"formula": "Rb3NbPo2Se2", "space_group": "Fmm2", "property": "orbital make-up of the electronic states", "method": {"name": "r²SCAN+rVV10, with Löwdin's projections of the states", "program": "our DFT code", "known_error": "In our tests on 61 crystals, our DFT code and VASP agreed within 0.05 eV on a centre and 1 point on a share nine times in ten, but another choice of orbitals often changes a share by 10 to 60% of itself, and typically moves a centre by 0.1 eV, or by 0.3 for an early metal's d and 0.7 for a metal's p."}, "notes": ["Our DFT code projects the states on free atoms' orbitals, made orthogonal by Löwdin's method, and our own script averages over energy, so counts and shares are approximate.", "A shell's centre is the mean energy of the middle 80% of its filled states, over all its element's atoms, and its marks are the means around their 10% and 90% points. Its count includes its share of the bonds, so a formally empty shell has one too.", "Energies are from the valence-band top, and states are counted down to −17 eV. A shell may have gaps between its marks, so its centre is a mean and needn't be a level. Weight in a distant band can pull a mark far out, and the centre too.", "The shares of the highest filled and the lowest empty state are means over any states that are degenerate with them. Those within 0.3 eV can differ, since a flatter band nearby can outweigh that state.", "The rest of the states lies in shells that aren't named, such as most elements' outer s, or in no orbital, as between the atoms. Most metals' empty p shells aren't projected on, so their neighbours' counts and shares take in part of that weight.", "These states are calculated without spin–orbit coupling, which would split Po 6p, Rb 4p and Se 4p.", "The remaining notes are on the crystal's structure and ground state.", "Nearly all the compounds of Po from which the hull is built are copies of like elements' compounds, so a missing competing phase is likelier than usual.", "Without spin–orbit coupling, the gap in r²SCAN+rVV10 of a compound of Pb, Bi or Po can be far wider than the real one, as it is in PbTe and Bi₂Te₃.", "With spin–orbit coupling a gap in r²SCAN+rVV10 is usually too narrow, so it needn't be nearer the real one than the gap without."], "structure": {"cell": {"a": 11.376, "b": 12.761, "c": 8.859}, "sites": [["Rb", "4a", 0, 0, 0], ["Rb", "8b", 0.25, 0.25, 0.0956], ["Nb", "4a", 0, 0, 0.5211], ["Po", "8c", 0, 0.1781, 0.3478], ["Se", "8d", 0.1704, 0, 0.6772]], "relaxed_in": "r²SCAN+rVV10", "starting_structure": "a guess, made by putting other elements into another crystal's structure, with its cell estimated from like compounds, by learned potentials and a fit to DFT's volumes"}, "values": {"filled_shells": {"Rb 4p": {"electrons_per_atom": 6.0, "centre_eV": -10.92, "lower_mark_eV": -11.3, "upper_mark_eV": -10.7}, "Nb 4d": {"electrons_per_atom": 3.9, "centre_eV": -2.1, "lower_mark_eV": null, "upper_mark_eV": -1.3}, "Po 6p": {"electrons_per_atom": 4.8, "centre_eV": -1.11, "lower_mark_eV": -2.2, "upper_mark_eV": -0.4}, "Se 4p": {"electrons_per_atom": 4.7, "centre_eV": -1.87, "lower_mark_eV": -2.7, "upper_mark_eV": -0.6}}, "shares_within_0.3_eV_of_the_valence_band_top_percent": {"Po 6p": 86, "Se 4p": 9, "Nb 4d": 2, "the rest": 3}, "shares_within_0.3_eV_of_the_conduction_band_bottom_percent": {"Nb 4d": 64, "Se 4p": 11, "Po 6p": 8, "the rest": 16}, "shares_of_the_highest_filled_state_percent": {"Po 6p": 86, "Se 4p": 12, "the rest": 2}, "shares_of_the_lowest_empty_state_percent": {"Nb 4d": 68, "Se 4p": 8, "Po 6p": 4, "the rest": 21}}, "ground_state": {"method": "r²SCAN+rVV10", "program": "our DFT code", "energy_above_hull_meV_per_atom": 59, "magnetic_order": "none"}, "notes_on_the_results": {"notes": ["Part of Nb 4d lies far down, among the s bands, which pull its lower mark down to −5.6 eV, so that isn't given as a value.", "The highest energy at which Rb 4p holds most of the states is −10.57 eV, and the next band begins 7.70 eV above that."]}, "run_times": {"this_property": ["Our DFT code, r²SCAN+rVV10 single point with density of states (8 atoms, 4×4×4 k-mesh, 9×9×9 k-mesh for the density of states): 63 s on 16 vCPUs (Intel Xeon)."]}}